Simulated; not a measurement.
{"formula": "HfTe2", "space_group": "P6_3mc", "property": "orbital make-up of the electronic states", "method": {"name": "r²SCAN+rVV10, with Löwdin's projections of the states", "program": "our DFT code", "known_error": "In our tests on 61 crystals, our DFT code and VASP agreed within 0.05 eV on a centre and 1 point on a share nine times in ten, but another choice of orbitals often changes a share by 10 to 60% of itself, and typically moves a centre by 0.1 eV, or by 0.3 for an early metal's d and 0.7 for a metal's p."}, "notes": ["Our DFT code projects the states on free atoms' orbitals, made orthogonal by Löwdin's method, and our own script averages over energy, so counts and shares are approximate.", "A shell's centre is the mean energy of the middle 80% of its filled states, over all its element's atoms, and its marks are the means around their 10% and 90% points. Its count includes its share of the bonds, so a formally empty shell has one too.", "Energies are from the Fermi level, and states are counted down to −17 eV. A shell may have gaps between its marks, so its centre is a mean and needn't be a level. Weight in a distant band can pull a mark far out, and the centre too.", "Densities of states are of both spins, and are converged to about 5%, except beside narrow peaks and in dips. Those at the Fermi level are averaged over about 0.1 eV, so beside a steep edge they take in its tail.", "The rest of the states lies in shells that aren't named, such as most elements' outer s, or in no orbital, as between the atoms. Most metals' empty p shells aren't projected on, so their neighbours' counts and shares take in part of that weight.", "These states are calculated without spin–orbit coupling, which would split Hf 5d and Te 5p."], "caution": "The crystal's structure or ground state is in some doubt; see the notes after the results.", "structure": {"cell": {"a": 3.976, "c": 13.743}, "sites": [["Hf", "2b", "1/3", "2/3", 0], ["Te", "2a", 0, 0, 0.1273], ["Te", "2b", "1/3", "2/3", 0.3734]], "relaxed_in": "r²SCAN+rVV10", "starting_structure": "a calculated one from the Open Quantum Materials Database"}, "values": {"filled_shells": {"Hf 5d": {"electrons_per_atom": 2.8, "centre_eV": null, "lower_mark_eV": null, "upper_mark_eV": -1.7}, "Te 5s": {"electrons_per_atom": 1.8, "centre_eV": -11.33, "lower_mark_eV": -12.0, "upper_mark_eV": -8.3}, "Te 5p": {"electrons_per_atom": 4.4, "centre_eV": -2.9, "lower_mark_eV": -4.7, "upper_mark_eV": -1.3}}, "states_at_the_fermi_level_per_eV_per_atom": 0.14, "mean_states_per_eV_per_atom_in_ranges_from_the_fermi_level": {"−1.5 to 0 eV": 0.3, "−0.3 to 0 eV": 0.066, "0 to 0.3 eV": 0.31, "0 to 1.5 eV": 0.49}, "shares_at_the_fermi_level_percent": {"Hf 5d": 66, "Te 5p": 27, "Te 5s": 2, "the rest": 5}, "states_at_the_fermi_level_per_eV_per_atom_of_its_element": {"Hf 5d": 0.27, "Te 5s": 0.004, "Te 5p": 0.057}}, "ground_state": {"method": "r²SCAN+rVV10", "program": "our DFT code", "energy_above_hull_meV_per_atom": 7, "magnetic_order": "none"}, "notes_on_the_results": {"notes": ["Part of Hf 5d lies far down, among the s bands, which pull its lower mark down to −9.0 eV, and can pull its centre too, which comes out at −3.36 eV, so neither is given as a value.", "Within 1.5 eV of the Fermi level the density of states, per eV and atom and averaged over about 0.1 eV, is highest (0.87) at +0.90 eV. It stays above half of that from +0.48 to +1.18 eV. Within 1.5 eV of the Fermi level it is lowest (0.064) at −0.15 eV.", "The remaining notes are on the crystal's structure and ground state.", "The crystal lies 7 meV per atom above another structure of this formula, one from the Materials Project in space group P-3m1.", "The ground state's bands, in r²SCAN+rVV10, touch or overlap only slightly, and that functional can close a real gap.", "Spin–orbit coupling takes the ground state's density of states at the Fermi level from 0.14 to 0.22 per eV per atom."]}, "run_times": {"this_property": ["Our DFT code, r²SCAN+rVV10 single point with density of states (6 atoms, 300 k-points, 1,805-point k-mesh for the density of states): 20 s on 16 vCPUs (AMD EPYC)."]}}